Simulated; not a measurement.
{"film": "amorphous Ga–Zn oxide (Ga:Zn = 5:1)", "defect": "one added H", "method": "Plane-wave PAW DFT in VASP 6.6.1, with the potentials In_d, Ga_d_GW, Zn, O and H, at 450 eV, in a periodic amorphous cell of about 72 metal atoms, made self-consistent at the one k-point (¼, ¼, ¼). Each run begins with a rough one in PBEsol, which in a charged cell gives a BRMIX warning, as it starts from neutral atoms. Every run is a single point at a structure that r²SCAN relaxed in our DFT code, in a cell that a learned potential had quenched. A defect's structure is a minimum from a search about one site. It needn't be the lowest there, nor its charge the stable one. The cell has one defect for about 100 O, and a uniform background cancels any charge. Its O are matched to the perfect film's by the least movement, which also names any vacant site, and a distance from the defect is from the nearest of that site and its H. r²SCAN and LAK are meta-GGAs, and HSE06 is a screened hybrid. A quadrupole coupling, as NMR sees it, is C_Q = eQV_zz/h, where V_zz is the largest principal value in size of the electric field gradient at the nucleus, with the atoms at rest and no spin. η is that tensor's asymmetry, from 0 to 1, and near 1 the sign of C_Q means little. Q is 2.85783 for ²H, −25.58 for ¹⁷O, 772 for ¹¹⁵In, 107 for ⁷¹Ga and 122 for ⁶⁷Zn, in mb (Pyykkö, Mol. Phys. 116, 1328, 2018), the last good to 8%. The cores are frozen, so their polarisation is left out. The atoms described are any H, any hydroxyl's O, the nearest metal to any H on metal and, where electrons are trapped, the nearby metal or pair of metals whose spheres gain most s electrons in r²SCAN. Beside an H, those must also match the metals that hold the electrons in our DFT code. If that leaves no O or no metal, the most changed one is added, which is that within 4 Å whose 1s level the defect moves most, up or down. In, Ga and Zn count as bonded to O within 2.65, 2.35 and 2.5 Å, and to H within 2.45, 2.2 and 2.25, and H to O within 1.3.", "film's_making": "The film is modelled by 8 cubic, periodic and stoichiometric cells of 174 atoms, with no surface and no hydrogen of their own. A learned potential cooled each from a melt, at 10 K/ps from 1,900 to 700 K, at no pressure. r²SCAN relaxed the cells to zero pressure, though a cube keeps a shear stress of about 1 GPa, and aged them: it put a vacancy (neutral, and +2) or a proton at each O, or a hydride beside each metal atom, relaxed, undid that and relaxed again, and kept any form that was over 0.04 eV lower with no O–O or metal–metal bond. A wider search can still find lower ones. A sputtered or ALD film isn't made so, and its structure may differ.", "known_errors": "Against PySCF's r²SCAN with all electrons in 11 small molecules, the gradients at In, Ga and Zn were on average 10 to 12% too small with the usual potentials, and 2 to 4% with semicore ones, which free the next s and p shells. With either they were about 4% too small at O, and 3% too large at H. In four cells of amorphous InGaZnO₄, semicore potentials raised In's by 10%, Ga's by 9% and Zn's by 4%. No value here is corrected for that. In five defects' cells with the usual potentials, a cutoff of 600 eV or four k-points moved an element's in r²SCAN by under 1% on average. No larger cell was tried, and no second code has repeated a film.", "lab_check": "Against seven measured couplings of Zn, Ga and O in crystalline oxides and hydroxides, r²SCAN's median miss was 20%, which misses our bar of 15%, LAK's 20% and HSE06's 18%. r²SCAN's were 20 to 26% too small at three Ga, 43% at the one Zn, and up to 17% too large at three O. With semicore potentials, which we tried afterwards, its median miss was 18%. We found none at In or H, or in a film.", "series": "Quadrupole couplings: added H atoms in amorphous Ga–Zn oxide (Ga:Zn = 5:1)", "cell": {"name": "cell 8, site 146", "atoms_with_no_defect": "Ga60 Zn12 O102", "side_Å": 12.8, "film's_density_g/cm³": 5.2}, "charge": "+1", "hydrogen_is": "a hydroxyl", "atoms_within_4_Å_of_the_defect_or_described_below,_by_their_numbers_in_this_cell,_xyz_in_Å": "H 174: 0.00 0.00 0.00; O 112: 0.36 -0.79 0.45; O 80: -1.05 1.53 -0.89; Ga 46: 0.73 -2.18 -0.71; Zn 67: -1.07 -1.29 1.88; O 146: -1.78 0.47 2.24; O 108: 2.94 0.45 -0.13; Ga 30: -0.39 1.40 -2.61; Ga 33: 2.63 -0.19 1.62; Ga 34: -2.76 0.73 -1.40; O 79: -3.18 -0.15 0.15; O 105: -1.72 0.03 -2.76; O 110: 1.07 -1.84 -2.47; Zn 65: -0.84 3.19 0.09; O 96: 1.33 -0.28 3.06; O 128: -0.83 -3.04 -1.24; O 148: 1.16 3.42 -0.47; O 86: 0.53 2.57 2.58; O 157: 1.27 1.03 -3.32; O 81: -2.38 -2.64 1.35; Ga 24: -1.02 1.75 3.23; O 130: 0.12 -2.68 2.75; Zn 71: 2.87 2.51 -0.50; O 114: 1.92 -3.44 -0.20; Ga 7: -3.49 1.12 1.54", "nuclei": [{"nucleus": "²H of atom 174", "is": "a hydroxyl's H", "neighbours_(and_how_many_O_each_metal_has)": "nearest O at 0.981 and 2.06 Å; its O has Ga at 1.84 Å (4 O), Zn at 2.08 Å (4 O)", "C_Q_MHz": {"r²SCAN": 0.25, "LAK": 0.25, "HSE06": 0.251}, "η": {"r²SCAN": 0.05, "LAK": 0.05, "HSE06": 0.05}}, {"nucleus": "¹⁷O of atom 112", "is": "a hydroxyl's O", "neighbours_(and_how_many_O_each_metal_has)": "Ga at 1.84 Å (4 O), Zn at 2.08 Å (4 O); H at 0.981 Å", "from_the_defect_Å": 0.98, "in_the_perfect_film": "Ga at 1.79 Å (4 O), Ga at 1.93 Å (5 O), Zn at 2.00 Å (4 O)", "moved_from_there_Å": 0.34, "in_the_perfect_film_in_r²SCAN": {"C_Q_MHz": 5.67, "η": 0.43}, "C_Q_MHz": {"r²SCAN": -5.96, "LAK": -6.09, "HSE06": -6.04}, "η": {"r²SCAN": 0.65, "LAK": 0.6, "HSE06": 0.66}}, {"nucleus": "⁷¹Ga of atom 33", "is": "the most changed metal within 4 Å", "neighbours": "O at 1.85, 1.88, 1.90 and 1.94 Å; nearest metal Ga at 2.87 Å", "from_the_defect_Å": 3.09, "in_the_perfect_film": "O at 1.90, 1.93, 1.96, 1.99 and 2.01 Å; nearest metal Ga at 2.93 Å", "moved_from_there_Å": 0.4, "in_the_perfect_film_in_r²SCAN": {"C_Q_MHz": 6.8, "η": 0.17}, "C_Q_MHz": {"r²SCAN": 32.8, "LAK": 33.1, "HSE06": 33.8}, "η": {"r²SCAN": 0.13, "LAK": 0.13, "HSE06": 0.14}}], "other_atoms_within_4_Å": {"columns": "the atom (and its neighbours), its distance from the defect in Å, C_Q in MHz in the perfect film in r²SCAN, the same here in r²SCAN, LAK and HSE06, and η here in r²SCAN", "rows": ["O 80 (Ga2Zn) 2.06 4.77 3.56 3.30 3.69 0.52", "Ga 46 (4 O) 2.40 -19.7 12.4 12.5 13.0 0.62", "Zn 67 (4 O) 2.52 23.2 22.2 22.7 22.6 0.85", "O 146 (Ga2Zn) 2.90 5.66 5.50 5.15 5.67 0.12", "O 108 (Ga2Zn) 2.98 5.69 5.63 5.35 5.77 0.44", "Ga 30 (4 O) 2.99 -26.0 21.5 21.7 22.2 0.79", "Ga 34 (4 O) 3.18 -18.5 22.2 22.4 22.6 0.36", "O 79 (Ga3) 3.18 5.73 5.48 5.22 5.62 0.14", "O 105 (Ga3, was Ga2) 3.25 4.37 4.88 4.54 5.07 0.29", "O 110 (Ga3) 3.26 5.39 5.22 4.84 5.42 0.78", "Zn 65 (5 O, was 4 O) 3.30 31.8 22.6 23.1 22.8 0.73", "O 96 (Ga3) 3.35 3.67 4.26 3.99 4.44 0.34", "O 128 (Ga3) 3.39 5.77 5.75 5.33 5.98 0.36", "O 148 (GaZn2, was Ga2Zn) 3.64 5.39 4.56 4.23 4.77 0.70", "O 86 (Ga3) 3.68 3.55 3.74 3.52 3.87 0.47", "O 157 (Ga3) 3.70 6.64 6.35 5.92 6.57 0.16", "O 81 (Ga2Zn) 3.80 5.55 5.48 5.29 5.56 0.32", "Ga 24 (4 O) 3.82 -18.4 -16.7 16.8 17.4 0.99", "O 130 (Ga2Zn) 3.84 5.23 5.21 4.80 5.40 0.37", "Zn 71 (4 O) 3.85 22.6 -21.3 -21.5 -22.2 0.55", "O 114 (Ga3) 3.95 4.77 5.33 4.99 5.48 0.33", "Ga 7 (5 O) 3.98 12.2 11.9 11.8 12.2 0.57"]}, "run_times": ["r²SCAN ground state, with core levels and field gradients, in VASP, 2 runs (174 to 175 atoms): 672 to 838 s each on 16 vCPUs (Intel Xeon).", "LAK ground state, with core levels and field gradients, in VASP (175 atoms): 872 s on 16 vCPUs (AMD EPYC).", "HSE06 ground state, with core levels and field gradients, in VASP (175 atoms): 3,635 s on 16 vCPUs (AMD EPYC)."]}